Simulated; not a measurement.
{"formula": "Ca6Ag2N", "space_group": "P2_1/c", "property": "plasma frequency and Fermi velocity", "method": {"name": "r²SCAN", "program": "The DFT code and BoltzTraP2 26.3.1", "known_error": "In our tests on 28 metals, its plasma frequencies missed the measured ones by 13% in the median and were mostly too high, most of all in the magnets Fe and FeSn, at 1.7 and 2.6 times the measured."}, "notes": ["BoltzTraP2 interpolated the bands from 860 irreducible k-points. The sums over the Fermi surface are at 300 K, without spin–orbit coupling. The plasma frequency is Drude's, unscreened. All electrons are taken to have one mean free path λ, which isn't calculated. Correlations that make electrons heavier are left out."], "structure": {"cell": {"a": 6.927, "b": 7.406, "c": 12.001, "beta": 124.29}, "sites": [["Ca", "4e", 0.1386, 0.0223, 0.2343], ["Ca", "4e", 0.2157, 0.7166, 0.048], ["Ca", "4e", 0.336, 0.1735, 0.0461], ["Ag", "4e", 0.2791, 0.0792, 0.7502], ["N", "2a", 0, 0, 0]], "relaxed_in": "r²SCAN", "starting_structure": "a calculated one from the Alexandria database"}, "values": {"plasma_frequency_eV": 2.51, "rms_fermi_velocity_1e5_m_per_s": 3.92, "resistivity_times_mean_free_path_1e-16_ohm_m2": 33.3, "lowest_plasma_frequency_eV": 2.35, "highest_plasma_frequency_eV": 2.59, "resistivity_times_mean_free_path_along_best_axis_1e-16_ohm_m2": 31.2, "resistivity_times_mean_free_path_along_worst_axis_1e-16_ohm_m2": 37.9}, "ground_state": {"method": "r²SCAN", "program": "dft", "energy_above_hull_meV_per_atom": 3, "magnetic_order": "none"}, "notes_on_the_results": {"notes": ["The plasma frequency is 2.59 eV at 12° from the normal to the ab plane, 2.57 along b and 2.35 at 12° from a, with a root mean square of 2.51. On their own k-mesh, these sums have 0.44 states per eV and atom at the Fermi level.", "The resistivity times λ is 31.2 × 10⁻¹⁶ Ω m² at 4° from the normal to the ab plane, 31.6 along b and 37.9 at 4° from a, with a harmonic mean of 33.3."]}, "run_times": {"this_property": ["r²SCAN single point with band energies, 7 runs (18 atoms, 96 k-points): from 17 s (bands at 48 k-points) to 75 s (bands at 860 k-points) on 16 vCPUs (AMD EPYC), summing to 5.5 min.", "BoltzTraP2, band interpolation and Boltzmann transport, 4 runs (18 atoms, 9 bands): from 4 s (48 irreducible k-points) to 8 s (860 irreducible k-points) on 4 vCPUs (AMD EPYC), summing to 21 s.", "Together these used 89 vCPU-minutes."]}}